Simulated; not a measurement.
{"material": "amorphous Si₉₄B₆ oxynitride with 82% N", "nominal_atomic_percent": {"B": 2.5, "N": 47.79, "O": 10.49, "Si": 39.21}, "how_its_cells_were_made": "The learned potential PET-MAD-S 1.6 cooled 6 melts of about 100 atoms (starting temperature 4000 to 4400 K) at 110 to 120 K/ps, with its pressure corrected to DFT's, to 45% of their starting temperature, and then to 300 K in a few ps. VASP, in r²SCAN+rVV10 without spin, then relaxed each glass's atoms and volume at 0 K. Springs kept the hot anions from pairing. So fast a quench leaves more disorder than a real glass has, and the composition may really crystallise or unmix.", "cell": "Number 2 of 6. One cell's values scatter about the glass's.", "atoms_in_the_cell": {"B": 2, "N": 46, "O": 10, "Si": 38}, "structure": {"method": "A learned potential's quench, last relaxed in r²SCAN+rVV10 by our DFT code.", "cubic_cell_side_angstrom": 10.175, "positions_angstrom": {"B": [[6.81, 8.07, 9.86], [3.0, 5.27, 5.48]], "N": [[0.83, 7.04, 4.43], [1.49, 0.78, 2.6], [4.44, 4.73, 2.73], [2.12, 2.18, 9.23], [1.07, 3.31, 1.28], [9.78, 3.43, 6.26], [7.6, 7.86, 0.89], [9.9, 1.14, 10.05], [1.82, 5.49, 6.34], [5.04, 6.15, 8.21], [0.97, 8.72, 1.85], [5.93, 2.72, 4.06], [8.17, 1.96, 5.3], [10.06, 9.77, 4.63], [1.55, 8.56, 6.57], [2.68, 0.8, 5.71], [5.0, 1.45, 9.03], [2.05, 6.15, 2.18], [7.06, 9.83, 4.45], [9.9, 6.75, 7.51], [8.28, 7.34, 4.53], [3.72, 0.53, 0.85], [6.03, 5.31, 4.8], [9.65, 2.57, 3.01], [2.18, 10.03, 8.85], [7.75, 1.73, 8.01], [4.2, 9.03, 7.29], [5.53, 1.14, 6.22], [0.15, 0.85, 7.21], [5.98, 3.6, 6.96], [5.42, 8.36, 9.95], [3.06, 7.41, 8.86], [5.84, 9.69, 2.06], [5.8, 2.66, 1.24], [3.73, 3.97, 5.43], [3.46, 6.4, 4.63], [3.11, 4.65, 10.17], [7.42, 6.03, 6.91], [0.68, 4.43, 8.75], [8.77, 4.93, 4.39], [8.36, 2.94, 0.28], [7.04, 4.9, 1.73], [7.15, 0.44, 0.24], [5.64, 7.41, 3.03], [3.39, 8.47, 2.45], [9.54, 6.4, 2.12]], "O": [[0.76, 6.86, 10.01], [4.35, 6.49, 0.81], [8.42, 8.83, 6.61], [4.52, 9.39, 4.63], [6.5, 4.35, 9.25], [1.86, 2.97, 4.16], [8.64, 5.78, 9.84], [8.79, 9.92, 2.35], [2.01, 2.96, 6.92], [7.36, 7.97, 8.62]], "Si": [[8.3, 7.42, 7.43], [1.19, 2.44, 2.81], [0.78, 7.08, 1.42], [5.81, 3.69, 2.59], [6.67, 1.32, 4.89], [3.36, 1.05, 9.43], [2.52, 9.78, 1.81], [4.87, 8.08, 1.52], [3.38, 5.31, 1.57], [7.57, 5.88, 5.2], [5.41, 3.8, 5.36], [5.48, 0.99, 0.67], [9.0, 1.95, 6.81], [4.24, 10.17, 6.02], [2.68, 2.56, 5.53], [9.12, 3.25, 4.59], [8.26, 1.42, 9.61], [0.95, 6.99, 6.21], [6.93, 3.76, 0.48], [3.78, 6.0, 9.39], [2.57, 8.7, 7.93], [0.91, 1.0, 8.81], [6.0, 1.97, 7.69], [0.94, 4.15, 7.05], [7.51, 9.49, 1.47], [2.39, 7.18, 3.52], [8.1, 6.22, 1.2], [9.68, 2.55, 1.18], [4.93, 6.06, 3.79], [8.48, 9.01, 4.99], [5.75, 9.03, 3.66], [0.16, 9.85, 2.89], [1.75, 3.65, 9.9], [9.54, 6.37, 3.8], [1.04, 10.12, 5.97], [6.29, 5.06, 7.81], [10.06, 5.92, 9.03], [4.76, 7.89, 8.41]]}}, "density": {"method": "The volume that VASP's r²SCAN+rVV10 gave after the learned potential's quench.", "known_error": "It was 4% from the measured density (root mean square) in 45 oxide glasses and dense films.", "g_per_cm3": 2.98}, "thermal_conductivity": {"method": "Calculated by the harmonic theory of Allen and Feldman, in r²SCAN+rVV10 without spin, by our plane-wave PAW DFT code. That relaxed the cell's atoms again at its volume, to 0.003 eV/Å, and found its force constants by perturbation theory, at 500 eV and Γ. They were interpolated to 4×4×4 wavevectors, with the long-ranged forces of the Born charges. A mode's diffusivity sums its couplings to the others by the heat flux, and we gave that sum's delta function a Gaussian's standard deviation of 1.9 meV, which is four spacings of the lower half of the modes. The modes have Bose–Einstein statistics, and the structure is frozen at every temperature. Anharmonicity, the long free paths of sound waves, any electrons' heat and a film's interfaces are left out.", "known_error": "It usually reads low, and it failed its check on films. For about 55 bulk oxide glasses at room temperature, it gave a median 0.8 of the measured value, and 0.65 to 1.1 for eight in ten. About a quarter of those were measured as diffusivities, which we multiplied by our own heat capacities. For 19 oxide and nitride films the median was 0.8 too, but that range was 0.5 to 1.6, and it predicted the changes between one laboratory's films no better than assuming none. In–Zn and In–Ga–Zn oxides read 0.45 to 0.75, and no oxide of Hf or Zr could be checked. Other temperatures are nearly unchecked, and the cold values can be much lower still, as Si₃N₄'s was at 100 K.", "cautions": ["Some of these results are doubtful; see the notes after them."], "at_300_k_w_per_m_k": 1.45, "along_x_y_and_z_at_300_k_w_per_m_k": [1.47, 1.28, 1.6], "by_temperature_w_per_m_k": {"100 K": 0.512, "150 K": 0.843, "200 K": 1.1, "250 K": 1.3, "300 K": 1.45, "400 K": 1.65, "500 K": 1.78, "600 K": 1.86}, "notes_on_the_results": {"cautions": ["In this cell, halving or doubling the Gaussian changes the value at 100 K by 20%."]}}, "dielectric_response": {"method": "Perturbation theory in r²SCAN+rVV10 by our DFT code, on a shifted 2×2×2 mesh, with the ions' part from the harmonic modes at Γ. One soft mode can dominate that part in a cell.", "known_error": "These weren't themselves checked against measurements. In 356 oxide cells both constants were a median 2% above those of a method in VASP, whose static constant erred by about 25% against measured oxides. That one was 1.6 to 1.8 times too high for five of nine films with much La or Zr, and only 0.4 to 0.6 of the four highest measured constants, those of Nb₂O₅, SrTa₂O₆, LaLuO₃ and a bismuth borate.", "electronic_dielectric_constant": 3.87, "static_dielectric_constant": 7.82, "mean_born_charges_e": {"B": 2.13, "N": -2.39, "O": -2.04, "Si": 3.32}}, "run_times": ["r²SCAN+rVV10 relaxation, perturbation theory with a field and Allen–Feldman sums in our DFT code (96 atoms): 337 s on 16 vCPUs (AMD EPYC)."]}